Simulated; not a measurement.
{"material": "amorphous SiO₂/largely crystalline HfO₂ with an oxide layer of 75% Al and 25% Lu", "family": "dipole layers between amorphous silica and largely crystalline hafnia", "design": {"dopant": "Al", "codopant": "Lu", "share": 25}, "added_cations_1e14_per_cm2": {"Al": 5.44, "Lu": 1.81}, "method": "Learned potentials made this structure. NEP89 quenched the two films, and PET-MAD relaxed them, and then, with every mass set to 25 u, melted the middle of the stack at 5000 K, held it at 3200 K for 4.5 ps, cooled it to 1400 K in 9 ps and then to 100 K, and relaxed it. r²SCAN at 500 eV (PAW, Γ point, dipole correction) then relaxed it for up to 12 steps, towards 0.12 eV/Å. Atoms tagged 0 stayed where the potentials put them, and those tagged 2 moved as one body. The undoped stacks' and crystalline oxides' values were calculated beforehand in the DFT code, with the same PAW files. A threshold shift is the vacuum step of a blank, which is the same stack with a layer of HfO₂, less this stack's.", "check_against_measurements": "This method missed its check: for six elements, differences between mean shifts were 0.32 V off, where 0.25 was allowed and predicting no change gives 0.44. That supports a large change's direction, and not its size. The other quantities are unchecked. Measured with Al alone, in other stacks: +40 mV for each 10¹⁴/cm² (Suarez-Segovia et al., IEEE Electron Device Letters), and +0.12 V for 0.56 nm of its oxide (Zheng et al., IEEE Transactions on Electron Devices, 2022). No measured shift was compared for Lu.", "limits": "There is no silicon channel, gate metal or fixed charge, and the layer was put at the interface by hand. The potentials have no explicit long-range electrostatics. PET-MAD's energies favour large dipoles more than r²SCAN's do, so it probably exaggerates differences between layers. The slab's free faces can set its gap. The melt's height is fixed by an assumed volume for each oxide, which the added thickness mostly repeats.", "note": "This is one small glass. Its step scatters from glass to glass by 0.6 to 1.2 V, depending on the layer, so only the mean of many is a prediction. A state's shares are as the DFT code divides it among the atoms, and another division would give other shares.", "zero_of_the_shifts": "The blank only adds HfO₂ to HfO₂, which should shift nothing, yet its vacuum step lies 0.26 ± 0.05 V from that of the stack with no layer, for an unknown cause. So the zero of these shifts is unsure by about that much, and those from the blank were mostly more negative than the measured ones. This layer's mean shift is negative from the blank and positive from the stack with no layer, so the calculation doesn't show which way it moves a threshold.", "threshold_shift_of_all_cells_V": {"mean": -0.041, "standard_error": 0.077, "cells": 127, "mean_from_the_stack_with_no_layer": 0.223}, "r2SCAN": {"vacuum_step_hafnia_less_silica_eV": -0.406, "slab_gap_eV": 4.212, "highest_filled_state_shares": {"Si": 0.0, "O": 0.93, "Hf": 0.05, "Al": 0.01, "Lu": 0.01}, "lowest_empty_state_shares": {"Si": 0.0, "O": 0.4, "Hf": 0.6, "Al": 0.0, "Lu": 0.0}, "threshold_shift_V": -0.555, "largest_force_left_eV_per_angstrom": 0.048, "dopants": {"Al": {"effective_coordination_number": 4.07, "oxygen_bond_angstrom": 1.788, "share_of_its_oxygens_on_Si": 0.47, "share_of_its_oxygens_on_Hf": 0.47}, "Lu": {"effective_coordination_number": 4.33, "oxygen_bond_angstrom": 2.142, "share_of_its_oxygens_on_Si": 0.29, "share_of_its_oxygens_on_Hf": 0.71}}, "Si_O_Si_bridges": 41, "oxygens_on_one_Si": 13, "O_O_bonds": 0}, "structure_from_the_learned_potentials": {"cell_angstrom": [10.5, 10.5, 29.0], "elements": "Si O Si O O Si Si O Si O O O O Si O Si O O O O Si O Si O O Si Si Si O O O O Si O O Si O O O Si O O O Si O Si O O O O O O O Si Si O O O O O O O Si Si Si O Si O O Si O O Hf Hf Hf Hf Hf O O O Hf Hf O Hf Hf O O O O O O Hf O O O O O O Hf Hf O Hf O O O O O O Hf O O O Hf O Hf O Hf Hf O O O O O Hf O Hf O O O O O Hf Hf O Hf Hf O O O O O O O O Al Lu O O O O O O O O O O Al O Al O Lu Al Al Al", "tags": "11110010100100000000010111100001010100101010001010110011000111111111001122212222211122112112121211111212111212122212112122121212122112212111212211111111111111111111", "positions_angstrom": [[6.794, 4.749, 9.208], [3.636, 3.688, 11.686], [10.356, 2.034, 9.903], [8.195, 3.273, 12.871], [0.617, 8.298, 5.926], [5.634, 7.336, 8.606], [4.068, 4.92, 10.723], [6.863, 6.361, 9.056], [8.803, 9.567, 15.888], [8.092, 10.269, 8.002], [0.619, 5.64, 6.062], [6.535, 7.716, 12.012], [3.835, 1.949, 5.436], [0.667, 4.243, 6.892], [4.625, 6.351, 7.78], [8.202, 0.136, 6.408], [4.425, 3.103, 7.677], [7.179, 9.641, 5.596], [0.771, 4.534, 8.49], [8.822, 2.155, 8.636], [4.677, 1.736, 8.516], [5.306, 4.44, 9.762], [8.435, 2.931, 7.27], [2.422, 9.959, 10.072], [5.275, 7.629, 14.587], [0.02, 6.206, 12.141], [4.178, 2.173, 11.515], [1.352, 7.004, 6.522], [7.817, 1.752, 6.285], [5.42, 7.312, 5.434], [9.778, 3.491, 6.57], [10.358, 0.458, 10.31], [3.579, 0.453, 6.079], [0.711, 5.223, 13.225], [2.006, 3.444, 6.459], [5.028, 7.619, 11.529], [9.753, 10.49, 5.927], [1.272, 7.04, 8.155], [6.746, 9.66, 18.009], [5.799, 8.831, 6.0], [5.451, 10.234, 10.936], [2.869, 7.014, 5.973], [1.179, 1.837, 8.977], [7.788, 0.97, 9.051], [6.238, 1.427, 8.84], [0.658, 9.84, 6.424], [7.738, 4.088, 10.313], [2.009, 0.063, 5.869], [0.643, 6.264, 10.642], [0.725, 9.852, 8.033], [7.871, 0.804, 10.624], [7.265, 0.211, 13.014], [3.978, 0.544, 7.657], [3.627, 3.347, 6.281], [0.419, 8.229, 14.243], [4.87, 7.865, 9.906], [5.976, 8.555, 7.594], [4.214, 4.76, 5.682], [7.401, 4.099, 7.792], [3.937, 8.615, 12.261], [9.902, 9.444, 14.735], [3.934, 1.86, 9.917], [8.715, 4.01, 11.578], [1.404, 5.843, 9.285], [6.565, 0.649, 11.64], [4.483, 6.09, 11.741], [1.21, 0.143, 9.354], [10.293, 7.69, 12.783], [4.566, 9.791, 5.518], [4.319, 6.324, 6.178], [10.026, 3.189, 10.927], [2.88, 5.394, 9.728], [6.822, 4.366, 22.034], [9.41, 2.613, 23.132], [4.159, 9.615, 23.125], [2.55, 4.52, 17.375], [9.412, 9.613, 23.13], [8.263, 0.866, 23.558], [5.413, 6.114, 21.549], [2.691, 6.115, 21.745], [1.576, 4.366, 22.036], [5.353, 5.983, 19.418], [6.575, 4.335, 19.956], [0.252, 2.441, 19.365], [9.409, 6.112, 23.132], [5.453, 4.369, 23.509], [7.924, 8.174, 15.908], [9.1, 5.686, 18.013], [0.203, 7.868, 23.498], [6.449, 7.834, 19.812], [3.638, 9.368, 18.864], [1.576, 7.866, 22.029], [0.148, 6.975, 15.247], [8.261, 4.366, 23.56], [4.193, 1.13, 19.502], [0.202, 4.361, 23.506], [3.471, 8.891, 16.404], [4.136, 4.24, 18.856], [2.599, 7.841, 17.859], [2.764, 0.623, 18.094], [3.204, 6.257, 16.545], [6.825, 7.861, 22.03], [3.912, 1.315, 16.725], [2.688, 2.618, 21.749], [9.356, 0.818, 19.471], [3.736, 6.908, 19.202], [1.374, 6.14, 18.071], [0.164, 2.608, 21.55], [5.39, 2.744, 19.411], [7.943, 6.112, 21.738], [9.204, 7.936, 19.345], [5.41, 2.624, 21.549], [6.826, 0.866, 22.031], [2.688, 9.616, 21.737], [0.017, 9.583, 19.333], [5.452, 0.867, 23.497], [7.917, 0.979, 18.05], [5.386, 9.813, 19.494], [8.262, 7.859, 23.558], [9.275, 2.764, 17.872], [7.938, 2.618, 21.744], [3.012, 7.87, 23.556], [7.882, 0.428, 15.783], [4.159, 2.617, 23.135], [1.224, 7.927, 19.891], [1.573, 0.866, 22.031], [1.374, 0.762, 19.891], [3.012, 0.864, 23.556], [0.762, 4.358, 16.296], [0.161, 9.617, 21.545], [5.453, 7.866, 23.502], [3.89, 9.084, 14.533], [7.697, 7.792, 18.001], [3.012, 4.369, 23.566], [4.161, 6.116, 23.134], [0.001, 6.232, 19.431], [5.412, 9.612, 21.542], [6.727, 0.987, 19.847], [5.082, 0.123, 14.644], [6.262, 6.387, 17.605], [0.168, 6.111, 21.552], [0.789, 4.337, 19.868], [0.202, 0.861, 23.504], [7.935, 9.613, 21.748], [0.166, 5.26, 14.885], [5.127, 5.892, 15.815], [1.781, 2.523, 18.048], [9.012, 4.426, 15.3], [1.894, 8.782, 14.105], [6.681, 5.358, 14.391], [3.354, 1.01, 12.246], [6.313, 2.322, 17.624], [6.434, 2.548, 14.954], [1.309, 9.611, 17.812], [9.02, 5.571, 11.948], [5.777, 2.096, 11.858], [6.65, 0.807, 14.503], [9.226, 9.76, 17.464], [9.534, 4.287, 17.001], [4.182, 3.944, 16.133], [7.235, 7.303, 13.856], [3.702, 10.079, 11.261], [5.109, 2.451, 16.215], [7.558, 3.858, 14.377]]}, "structure_after_r2SCAN": {"cell_angstrom": [10.5, 10.5, 29.0], "elements": "Si O Si O O Si Si O Si O O O O Si O Si O O O O Si O Si O O Si Si Si O O O O Si O O Si O O O Si O O O Si O Si O O O O O O O Si Si O O O O O O O Si Si Si O Si O O Si O O Hf Hf Hf Hf Hf O O O Hf Hf O Hf Hf O O O O O O Hf O O O O O O Hf Hf O Hf O O O O O O Hf O O O Hf O Hf O Hf Hf O O O O O Hf O Hf O O O O O Hf Hf O Hf Hf O O O O O O O O Al Lu O O O O O O O O O O Al O Al O Lu Al Al Al", "tags": "11110010100100000000010111100001010100101010001010110011000111111111001122212222211122112112121211111212111212122212112122121212122112212111212211111111111111111111", "positions_angstrom": [[6.802, 4.753, 9.212], [3.669, 3.668, 11.698], [10.387, 2.042, 9.86], [8.288, 3.113, 12.772], [0.617, 8.298, 5.926], [5.634, 7.336, 8.606], [4.074, 4.9, 10.726], [6.863, 6.361, 9.056], [8.922, 9.175, 15.867], [8.092, 10.269, 8.002], [0.619, 5.64, 6.062], [6.606, 7.622, 11.915], [3.835, 1.949, 5.436], [0.667, 4.243, 6.892], [4.625, 6.351, 7.78], [8.202, 0.136, 6.408], [4.425, 3.103, 7.677], [7.179, 9.641, 5.596], [0.771, 4.534, 8.49], [8.822, 2.155, 8.636], [4.677, 1.736, 8.516], [5.32, 4.428, 9.768], [8.435, 2.931, 7.27], [2.42, 9.947, 10.098], [5.407, 7.475, 14.512], [0.108, 6.09, 12.161], [4.206, 2.154, 11.517], [1.352, 7.004, 6.522], [7.817, 1.752, 6.285], [5.42, 7.312, 5.434], [9.778, 3.491, 6.57], [10.375, 0.48, 10.312], [3.579, 0.453, 6.079], [0.799, 5.031, 13.155], [2.006, 3.444, 6.459], [5.075, 7.588, 11.517], [9.753, 10.49, 5.927], [1.272, 7.04, 8.155], [6.689, 9.224, 17.904], [5.799, 8.831, 6.0], [5.443, 10.229, 10.859], [2.869, 7.014, 5.973], [1.203, 1.818, 8.936], [7.788, 0.97, 9.051], [6.238, 1.427, 8.84], [0.658, 9.84, 6.424], [7.779, 4.13, 10.306], [2.009, 0.063, 5.869], [0.631, 6.217, 10.63], [0.725, 9.852, 8.033], [7.876, 0.779, 10.619], [7.18, 0.02, 12.968], [3.978, 0.544, 7.657], [3.627, 3.347, 6.281], [0.672, 8.014, 14.313], [4.855, 7.852, 9.901], [5.976, 8.555, 7.594], [4.214, 4.76, 5.682], [7.401, 4.099, 7.792], [4.058, 8.618, 12.296], [10.142, 9.188, 14.844], [3.936, 1.87, 9.917], [8.764, 3.98, 11.554], [1.413, 5.833, 9.279], [6.556, 0.6, 11.61], [4.473, 6.082, 11.733], [1.219, 0.134, 9.357], [10.495, 7.553, 12.854], [4.566, 9.791, 5.518], [4.319, 6.324, 6.178], [10.086, 3.236, 10.839], [2.885, 5.37, 9.726], [6.749, 3.912, 21.972], [9.336, 2.159, 23.07], [4.086, 9.162, 23.063], [2.683, 3.95, 17.176], [9.338, 9.159, 23.068], [8.19, 0.413, 23.496], [5.34, 5.66, 21.487], [2.618, 5.661, 21.683], [1.502, 3.912, 21.974], [5.389, 5.54, 19.322], [6.536, 3.857, 19.882], [0.123, 2.026, 19.328], [9.336, 5.658, 23.07], [5.38, 3.915, 23.447], [8.054, 7.794, 15.762], [9.231, 5.207, 17.897], [0.13, 7.414, 23.436], [6.469, 7.408, 19.739], [3.586, 8.988, 18.769], [1.503, 7.413, 21.967], [0.491, 6.715, 15.275], [8.188, 3.912, 23.498], [4.131, 0.7, 19.496], [0.129, 3.908, 23.444], [3.635, 8.416, 16.371], [4.156, 3.831, 18.727], [2.62, 7.36, 17.813], [2.655, 0.255, 18.138], [3.243, 5.802, 16.466], [6.752, 7.407, 21.968], [3.633, 1.178, 16.762], [2.615, 2.164, 21.686], [9.282, 0.367, 19.412], [3.83, 6.569, 19.151], [1.552, 5.536, 18.115], [0.091, 2.154, 21.488], [5.346, 2.281, 19.304], [7.87, 5.658, 21.676], [9.198, 7.461, 19.279], [5.337, 2.17, 21.487], [6.753, 0.412, 21.968], [2.615, 9.163, 21.675], [-0.01, 9.123, 19.271], [5.379, 0.414, 23.435], [7.872, 0.545, 17.988], [5.338, 9.356, 19.426], [8.189, 7.405, 23.496], [9.24, 2.323, 17.729], [7.865, 2.164, 21.682], [2.939, 7.416, 23.494], [8.027, 0.045, 15.738], [4.086, 2.164, 23.073], [1.221, 7.482, 19.793], [1.5, 0.412, 21.969], [1.282, 0.33, 19.832], [2.939, 0.41, 23.494], [0.853, 3.93, 16.135], [0.088, 9.163, 21.483], [5.38, 7.412, 23.439], [4.076, 8.965, 14.627], [7.705, 7.422, 17.944], [2.939, 3.915, 23.504], [4.088, 5.663, 23.072], [0.052, 5.747, 19.338], [5.338, 9.158, 21.48], [6.666, 0.528, 19.777], [5.21, 0.212, 14.982], [6.306, 5.985, 17.504], [0.095, 5.657, 21.49], [0.638, 3.88, 19.897], [0.129, 0.407, 23.442], [7.862, 9.159, 21.686], [0.306, 5.011, 14.844], [5.158, 5.589, 15.685], [1.663, 2.182, 18.094], [9.113, 4.237, 15.188], [2.119, 8.644, 14.14], [6.719, 5.11, 14.226], [3.412, 0.979, 12.264], [6.218, 1.755, 17.52], [6.686, 2.325, 14.954], [1.292, 9.17, 17.736], [9.057, 5.528, 12.028], [5.809, 2.061, 11.848], [6.856, 0.626, 14.529], [9.186, 9.266, 17.474], [9.632, 3.836, 16.86], [4.342, 3.539, 15.923], [7.339, 7.025, 13.724], [3.723, 10.045, 11.278], [5.069, 1.88, 16.007], [7.656, 3.651, 14.306]]}, "run_times": ["melt and quench of 2 cells with the learned potential PET-MAD, 64 runs (164 atoms): 2,126 to 6,002 s each on 4 vCPUs (AMD EPYC, Intel Xeon).", "r²SCAN relaxation, 128 runs (164 atoms): 113 to 1,000 s each on 16 vCPUs (AMD EPYC, Intel Xeon).", "HSE06 single point, 4 runs (164 atoms): 379 to 558 s each on 16 vCPUs (AMD EPYC)."]}